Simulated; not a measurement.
{"formula": "YbZnIn", "space_group": "P6_3/mmc", "property": "optical response and colour of a metal", "method": {"name": "r²SCAN", "program": "dft", "known_error": "In our tests on 21 metals, its reflectance near 633 nm missed the measured one by 4 percentage points in the median, but by 19 to 28 in copper, TiN and AuAl₂, and in an earlier test by 38 in VN."}, "notes": ["The spectrum is that of independent particles, without local fields or spin–orbit coupling. The free electrons' damping isn't calculated, but taken as 0.1 eV. The transitions between bands are smeared by 0.1 eV, and their lifetimes, which would smooth peaks and dips, are left out.", "A reflectance is a flat surface's at normal incidence, and the colour is that of its mirror reflection in daylight. They and ε are means over polarisations. The film is free-standing and has that mean ε, and the sunlight is AM1.5G. The sphere is far smaller than the wavelength, and a value for a range is a mean over photon energy.", "Correlation, which makes the electrons of a narrow f band heavier, is left out, so the real plasma energies are probably lower. r²SCAN misplaces the f levels of Yb, so the transitions from or to them are unreliable.", "The lowest plasmon is taken as the first energy at which ε₁ rises through zero with an ε₂ under 2, or under 5 if that zero is sharp. The strongest peak of energy loss can lie far higher.", "The remaining notes are on the crystal's structure and ground state.", "A real form can lie above another if it is made at high pressure or temperature. DFT can also misrank two forms, as r²SCAN puts rutile above anatase, and hcp Co above bcc.", "r²SCAN binds trivalent Yb too weakly, by about 0.6 eV for each Yb atom beyond its usual error, and divalent YbCl₂ by 0.4, in our tests against measurement. It also puts Yb's filled 4f levels too high, which narrows the gap of a compound of divalent Yb or closes it."], "caution": "The crystal's structure or ground state is in some doubt; see the notes after the results.", "values": {"unscreened_plasma_energy_of_free_electrons_eV": 4.87, "least_unscreened_plasma_energy_over_polarisations_eV": 4.1, "polarisation_of_plasmon_and_onset": "along c", "lowest_plasmon_eV": 6.34, "interband_onset_eV": null, "reflectance_percent": {"450 nm": 50, "550 nm": 53, "633 nm": 65, "650 nm": 66}, "permittivity_at_633_nm": {"ε1": -6.4, "ε2": 15}, "interband_ε2": {"0.5 eV": 96, "0.75 eV": 43, "1 eV": 18, "1.25 eV": 20, "1.5 eV": 22, "2 eV": 15, "3 eV": 8.6, "5 eV": 5.6}, "plasmonic_quality_−ε1/ε2_at_633_nm": 0.42, "colour_CIELAB": {"L*": 80, "a*": 6, "b*": 7, "C*": 9}, "sunlight_absorbed_by_an_opaque_piece_percent": 36, "daylight_through_a_10_nm_film_percent": 32, "width_of_hyperbolic_range_eV": 0.0, "absorption_of_a_small_sphere_in_water_um2_per_um3": {"400 to 700 nm": 24, "700 to 1350 nm": 4.7}, "mean_interband_ε2_from_800_to_2500_nm": 35}, "structure": {"cell": {"a": 4.691, "c": 7.139}, "sites": [["Yb", "2a", 0, 0, 0], ["Zn", "2c", "1/3", "2/3", 0.25], ["In", "2d", "1/3", "2/3", 0.75]], "relaxed_in": "r²SCAN", "starting_structure": "a calculated one from the Materials Project"}, "ground_state": {"method": "r²SCAN", "program": "dft", "energy_above_hull_meV_per_atom": 13, "magnetic_order": "none"}, "notes_on_the_results": {"notes": ["The free electrons' plasma energy is 4.87 eV (4.1 across c and 6.1 along c). The plasmon is given for light polarised along c, where the crystal conducts best. That polarisation's ε₁ first rises through zero at 2.29 eV, but with an ε₂ of 5.0 that is too damped to count as a plasmon. The lowest zero that is sharp, or has little loss, is the plasmon at 6.34 eV. By axis, the lowest plasmons are: none under 8 eV (a zero at 1.16 eV is too damped) across c and 6.34 eV (a zero at 2.29 eV is too damped) along c.", "Up to 8 eV, the mean ε₂ of the transitions between bands has a local peak of 12 at 3.9 eV. For light polarised along c, the ε₂ of the transitions between bands is already over 1 at 0.3 eV, the lowest energy that is looked at, so no onset is given. A clear window, in which it stays under 1 just above the plasmon, is looked for only where the plasmon lies under 5 eV.", "At 633 nm, by axis, ε is −5.2 + 21i across c and −8.8 + 4.6i along c. Depending on the polarisation, it reflects 59% across c and 76% along c, a contrast of 16 points by the unrounded values.", "Between 0.5 and 5 eV, a small sphere of it in water absorbs with its most prominent peak at 2.18 eV, where its cross-section for each volume is 29 μm² per μm³ and ε is −3.4 + 3.9i for the polarisation that absorbs most. By 5 eV that cross-section has risen further, to 91. The sphere's plasmon needs ε₁ near −3.5 and a small ε₂.", "From 3.20 eV to 3.85 eV, ε₁ is negative for one polarisation and positive for another, and that is the widest of several such stretches. But to count as hyperbolic it has to be larger in size than ε₂ in both, and no such range is 0.05 eV wide. Within that stretch it comes nearest at 3.56 eV, where ε is 3.0 + 11i across c and −2.3 + 7.0i along c.", "The remaining notes are on the crystal's structure and ground state.", "The crystal lies 13 meV per atom above another structure of this formula, one from OQMD in space group Pnma.", "Spin–orbit coupling takes the ground state's density of states at the Fermi level from 0.68 to 1.12 per eV per atom. So large a change may come from a sharp peak, and is then unreliable."]}, "run_times": {"this_property": ["r²SCAN single point with independent-particle optics (6 atoms, 486 k-points, 49 empty bands): 45 min on 4 vCPUs (AMD EPYC)."]}}